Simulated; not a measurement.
{"subject": "a clean grain boundary", "material": "Rh (fcc)", "boundary": "Σ85 (920)[001] symmetric tilt boundary", "method": "Plane-wave PAW DFT in our DFT code, at 0 K, without vibrations or spin–orbit coupling. The cell is a periodic bicrystal of 138 atoms, with two equivalent boundaries about 15 Å apart. r²SCAN relaxed its atoms (to 0.01 eV/Å, from a shaken start in place of the program's test for saddles) and its third vector, with the other two held at r²SCAN's bulk lattice. The boundary's energy is the bicrystal's excess over the perfect crystal, on the same k-points in the plane. The work of separation is the energy to part one boundary into two faces in the same repeat, so it has no plastic work and no larger reconstruction. The faces are as the cut leaves them, and may keep part of the boundary. r²SCAN relaxed the faces on a coarser mesh, and their energy is on the bicrystal's. The values in PBEsol and RPBE are single points on r²SCAN's structures, scaled evenly to each method's own bulk volume. The bicrystal's mesh has 56 k-points, a Gaussian smearing of 0.15 eV is extrapolated to none, and the smooth cutoff's middle is 450 eV in r²SCAN, 450 eV in PBEsol and 450 eV in RPBE. The search for lower electronic states was on for these energies.", "search": "Potentials only proposed the structures. 846 trials, many with annealing, varied the grains' slide and the boundary's number of atoms, in one coincidence cell alone. Most ran on the learned potential NEP89, and the learned potential PET-MAD ranked the best. The first two searches, which were independent, ended on the same energy. r²SCAN relaxed 5 candidates, and this is the lowest that ended soundly, or the simplest within 0.003 J/m² plus 0.7% of it. The cut is the weakest that the potential found among 114 flat and wavy ones, with the two weakest compared in r²SCAN.", "lab_check": "This sort missed its lab check, of clean boundaries in metals. The median of three of our higher-energy boundaries stood for a polycrystal. The energies were measured hot, and ours are at 0 K. Works of separation are unchecked.", "our_tests": "These are of samples from all our crystals. Of 62 boundaries searched again, about three times as long and from other seeds, 4 fell by 3 to 5% in energy and no other by over 1%. In 30, grains 1.7 times as thick changed the energy by 1.3% on average (at most 6.5%), and the excess volume by 0.03 Å (10% of its mean). Relaxing 13 again, with no symmetry and the program's own tolerances and test for saddles, left 12 within 0.5%, while one grain of the other transformed. On six, VASP's r²SCAN was within 3% of our DFT code's in the work of separation, and in the energy within 4%, or 0.003 J/m² for a twin of 0.02.", "geometry": {"relation": "The upper grain is the lower one turned by 180° about the boundary's normal.", "disorientation_deg": 25.1, "lower_grain's_directions": {"x": "[001]", "y": "[2-90]"}, "r²SCAN_lattice_constants_A": [3.801, 3.801, 3.801], "in_series": ["symmetric tilt about [001], at 25.1° (the tilt angle, which is 0° on (100))"]}, "boundary_energy_J_m2": {"r²SCAN": 1.651, "PBEsol": 1.825, "RPBE": 1.486}, "work_of_separation_J_m2": {"r²SCAN": 3.91, "PBEsol": 4.18, "RPBE": 3.04}, "agreement": "The methods agree on the sign of the boundary's energy, and span 21% of r²SCAN's value. The methods agree on the sign of the work of separation, and span 29% of r²SCAN's value.", "r²SCAN_plain_faces": {"about": "r²SCAN relaxed the perfect crystal's slab, 14 Å thick or more and in its smallest repeat, at the flat cut on this plane that the potential found weakest. Where the grains' planes differ, it's the mean of their two slabs. The work to those faces is the work of that cleaving less the boundary's energy.", "work_of_cleaving_the_perfect_crystal_J_m2": 5.57, "work_of_separation_to_those_faces_J_m2": 3.92}, "r²SCAN_form": {"about": "A bond joins atoms within 3.24 Å. An atom is disturbed if its nearest shells, of twelve or more atoms, lie, as a root mean square, over a tenth of the shortest bond from their places in either grain. A hole's radius is the distance from its middle to the nearest nucleus. Counts are for one boundary.", "excess_volume_A3_per_A2": 0.34, "repeat_in_coincidence_cells": 1, "repeat's_area_A2": 66.6, "the_boundary's_plane_is": "no mirror or glide plane", "disturbed_atoms_per_nm2": 28.5, "net_bonds_missing_per_nm2": 19.5, "bonds_cut_in_separation_per_nm2": 40.5, "shortest_distances_A": {"bicrystal": {"Rh–Rh": 2.29}, "bulk": {"Rh–Rh": 2.69}}, "roomiest_hole's_radius_A": {"bicrystal": 2.33, "bulk": 1.9}}, "r²SCAN_sites": {"about": "The 12 most disturbed of the boundary's unlike sites, and then the bulk's.", "columns": ["element", "height_over_the_boundary_A", "in_each_repeat", "bonds", "shortest_bond_A", "mean_bond_A", "voronoi_volume_A3", "bader_charge_e"], "rows": [["Rh", 1.04, 1, 9, 2.29, 2.61, 14.3, -0.02], ["Rh", -1.25, 1, 9, 2.29, 2.6, 14.3, -0.01], ["Rh", 1.08, 1, 10, 2.43, 2.69, 15.2, -0.03], ["Rh", -0.1, 1, 10, 2.49, 2.57, 12.9, -0.04], ["Rh", -0.09, 1, 10, 2.55, 2.6, 13.5, -0.03], ["Rh", 1.21, 1, 10, 2.63, 2.68, 15.6, 0.01], ["Rh", -1.34, 1, 10, 2.43, 2.63, 14.1, -0.01], ["Rh", -1.42, 1, 10, 2.61, 2.67, 15.3, 0.0], ["Rh", -0.18, 1, 14, 2.72, 2.94, 17.1, 0.01], ["Rh", -0.44, 1, 10, 2.75, 2.83, 17.7, 0.02], ["Rh", -0.08, 1, 12, 2.66, 2.78, 15.3, -0.02], ["Rh", -0.09, 1, 12, 2.64, 2.74, 14.6, -0.02], ["Rh", "bulk", null, 12, 2.69, 2.69, 13.7, 0.0]]}, "r²SCAN_other_forms": [{"repeat_in_coincidence_cells": 1, "boundary_energy_J_m2": 1.664, "excess_volume_A3_per_A2": 0.36}, {"repeat_in_coincidence_cells": 1, "boundary_energy_J_m2": 1.727, "excess_volume_A3_per_A2": 0.36}], "r²SCAN_structure": {"about": "The relaxed bicrystal, in Cartesian Å. One boundary lies at z = 14.56, and the other at about 0.", "cell": [[3.801, 0.0, 0.0], [-1.9, 17.52, 0.0], [0.0, 0.0, 29.13]], "atoms": ["Rh 0.00 2.56 1.04", "Rh 1.90 10.46 1.08", "Rh 1.90 0.71 1.21", "Rh 0.00 8.53 1.51", "Rh 1.90 16.32 1.60", "Rh 1.90 6.54 1.88", "Rh 0.00 14.36 1.91", "Rh 0.00 4.79 2.25", "Rh 1.90 12.63 2.37", "Rh 1.90 2.93 2.70", "Rh 0.00 10.77 2.83", "Rh 0.00 1.01 3.08", "Rh 1.90 8.88 3.30", "Rh 0.00 16.70 3.45", "Rh 0.00 7.02 3.72", "Rh 1.90 14.87 3.83", "Rh 1.90 5.17 4.13", "Rh 0.00 13.02 4.24", "Rh 0.00 3.32 4.53", "Rh 1.90 11.16 4.67", "Rh 1.90 1.45 4.92", "Rh 0.00 9.32 5.14", "Rh 1.90 17.13 5.34", "Rh 1.90 7.45 5.55", "Rh 0.00 15.29 5.70", "Rh 0.00 5.58 5.96", "Rh 1.90 13.43 6.08", "Rh 1.90 3.72 6.41", "Rh 0.00 11.59 6.54", "Rh 0.00 1.89 6.78", "Rh 1.90 9.73 6.97", "Rh 1.90 0.03 7.18", "Rh 0.00 7.85 7.39", "Rh 1.90 15.69 7.58", "Rh 1.90 5.99 7.82", "Rh 0.00 13.85 7.96", "Rh 0.00 4.15 8.27", "Rh 1.90 12.00 8.40", "Rh 1.90 2.30 8.67", "Rh 0.00 10.14 8.80", "Rh 0.00 0.45 9.02", "Rh 1.90 8.25 9.22", "Rh 0.00 16.12 9.44", "Rh 0.00 6.40 9.70", "Rh 1.90 14.26 9.84", "Rh 1.90 4.56 10.13", "Rh 0.00 12.41 10.24", "Rh 0.00 2.71 10.54", "Rh 1.90 10.56 10.64", "Rh 1.90 0.88 10.91", "Rh 0.00 8.71 11.03", "Rh 1.90 16.57 11.27", "Rh 1.90 6.80 11.52", "Rh 0.00 14.65 11.66", "Rh 0.00 4.93 12.08", "Rh 1.90 12.79 12.15", "Rh 1.90 3.17 12.45", "Rh 0.00 11.04 12.50", "Rh 0.00 1.24 12.76", "Rh 1.90 9.08 12.82", "Rh 0.00 16.86 13.15", "Rh 0.00 7.22 13.22", "Rh 1.90 15.05 13.32", "Rh 1.90 5.45 14.12", "Rh 0.00 13.25 14.38", "Rh 0.00 9.48 14.46", "Rh 1.90 1.59 14.47", "Rh 1.90 11.31 14.47", "Rh 0.00 3.45 14.49", "Rh 1.90 14.96 15.61", "Rh 0.00 7.06 15.65", "Rh 0.00 16.81 15.77", "Rh 1.90 8.99 16.08", "Rh 0.00 1.20 16.16", "Rh 0.00 10.98 16.44", "Rh 1.90 3.16 16.48", "Rh 1.90 12.73 16.81", "Rh 0.00 4.89 16.94", "Rh 0.00 14.59 17.26", "Rh 1.90 6.75 17.40", "Rh 1.90 16.51 17.65", "Rh 0.00 8.64 17.86", "Rh 1.90 0.82 18.01", "Rh 1.90 10.50 18.28", "Rh 0.00 2.65 18.39", "Rh 0.00 12.35 18.70", "Rh 1.90 4.50 18.80", "Rh 1.90 14.20 19.10", "Rh 0.00 6.36 19.24", "Rh 0.00 16.07 19.48", "Rh 1.90 8.20 19.70", "Rh 0.00 0.39 19.91", "Rh 0.00 10.07 20.12", "Rh 1.90 2.23 20.27", "Rh 1.90 11.94 20.52", "Rh 0.00 4.09 20.65", "Rh 0.00 13.80 20.97", "Rh 1.90 5.93 21.11", "Rh 1.90 15.63 21.35", "Rh 0.00 7.79 21.53", "Rh 0.00 17.49 21.74", "Rh 1.90 9.67 21.95", "Rh 0.00 1.83 22.14", "Rh 0.00 11.53 22.38", "Rh 1.90 3.67 22.52", "Rh 1.90 13.37 22.83", "Rh 0.00 5.52 22.96", "Rh 0.00 15.22 23.23", "Rh 1.90 7.38 23.36", "Rh 1.90 17.07 23.59", "Rh 0.00 9.27 23.79", "Rh 1.90 1.40 24.00", "Rh 1.90 11.12 24.26", "Rh 0.00 3.26 24.40", "Rh 0.00 12.96 24.69", "Rh 1.90 5.11 24.80", "Rh 1.90 14.81 25.10", "Rh 0.00 6.96 25.20", "Rh 0.00 16.64 25.48", "Rh 1.90 8.81 25.60", "Rh 0.00 0.95 25.83", "Rh 0.00 10.72 26.08", "Rh 1.90 2.87 26.22", "Rh 1.90 12.59 26.64", "Rh 0.00 4.73 26.71", "Rh 0.00 14.35 27.01", "Rh 1.90 6.48 27.06", "Rh 1.90 16.28 27.32", "Rh 0.00 8.44 27.39", "Rh 1.90 0.66 27.71", "Rh 1.90 10.30 27.79", "Rh 0.00 2.47 27.88", "Rh 0.00 12.07 28.69", "Rh 1.90 4.27 28.95", "Rh 1.90 8.04 29.03", "Rh 0.00 15.93 29.04", "Rh 0.00 6.21 29.04", "Rh 1.90 14.07 29.05"]}, "notes_on_the_results": {"doubts": ["In r²SCAN the cleaved cell is spin-polarised."]}, "run_times": ["search for the boundary's low forms, on the learned potential NEP89 (in LAMMPS) and the learned potential PET-MAD, 2 runs: 521 to 557 s each on 16 vCPUs (AMD EPYC).", "r²SCAN relaxation of the bulk, in our DFT code (1 atoms): 15 s on 16 vCPUs (AMD EPYC).", "r²SCAN relaxation of one form of the boundary, with single points of it and of the perfect crystal, in our DFT code, 5 runs (138 atoms): 365 to 652 s each on 32 vCPUs (AMD EPYC).", "r²SCAN single points of the bicrystal and the perfect crystal, in our DFT code (138 atoms): 3,426 s on 32 vCPUs (AMD EPYC).", "search for the weakest cut, on the learned potential PET-MAD (138 atoms): 149 s on 16 vCPUs (AMD EPYC).", "r²SCAN relaxation and single point of the cleaved cell, in our DFT code, 2 runs (68 to 138 atoms): 156 to 984 s each on one H100.", "r²SCAN relaxation and single point of the cleaved cell, in our DFT code (138 atoms): 6,763 s on 32 vCPUs (AMD EPYC).", "PBEsol relaxation of the bulk, in our DFT code (1 atoms): 12 s on 16 vCPUs (AMD EPYC).", "PBEsol single points of the bicrystal and the perfect crystal, in our DFT code (138 atoms): 70 s on one H100.", "PBEsol single point of the cleaved cell, in our DFT code (138 atoms): 73 s on one H100.", "RPBE relaxation of the bulk, in our DFT code (1 atoms): 13 s on 16 vCPUs (AMD EPYC).", "RPBE single points of the bicrystal and the perfect crystal, in our DFT code (138 atoms): 76 s on one H100.", "RPBE single point of the cleaved cell, in our DFT code (138 atoms): 78 s on one H100.", "r²SCAN single points of the bicrystal and the perfect crystal, in our DFT code, 2 runs (138 atoms): 142 to 145 s each on one H100.", "search for the perfect crystal's weakest flat cut, on the learned potential PET-MAD (68 atoms): 42 s on 8 vCPUs (AMD EPYC)."]}